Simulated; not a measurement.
{"series": "Capture at the levels of Be_Si–Ga_Si in 4H-SiC", "what_changes": "the charge", "about": "These values are gathered from the members' own records, and the series may have further members that aren't given here. A pair of members is compared in the methods that have both. The methods disagree on it if two put it in opposite orders, each by more than any stated margin, and it's otherwise too close to tell if one is within that margin. Signs are counted likewise. A percentage is null where the mean size is within the margin. Agreement between methods doesn't show that they're right.", "quantities": [{"quantity": "the level above the valence band, in eV", "methods_and_checks": ["DFT, in supercells of 120 to 224 sites, with the screened hybrid HSE06, r²SCAN with 1/ε∞ of exact exchange (DD-r²SCAN), the middle-range hybrid HISS and plain r²SCAN. Each has its own band edges and its own curves, along the line between the two charges' minima. A small v is a vacancy. HSE06's levels passed their lab check, missing 55 measured ones, mostly in Si, Ge and GaN, by 0.13 eV on average (10% of the gap), while HISS's and r²SCAN's failed it. HSE06's differences within a host missed by 0.14 eV, nearly their own mean size, its only three in oxides were about 0.4 eV too shallow, and no gate oxide or silicon nitride was checked."], "members": [{"member": "(0/-1)", "note": "It lies on the hexagonal site of Si and the hexagonal site of Si. Its own record has further notes.", "HSE06": 0.27, "HISS": 0.43, "r²SCAN": 0.17}, {"member": "(-1/-2)", "note": "It lies on the hexagonal site of Si and the hexagonal site of Si. Its own record has further notes.", "HSE06": 0.87, "DD-r²SCAN": 0.92, "HISS": 0.98, "r²SCAN": 0.63}, {"member": "(-2/-3)", "note": "It lies on the hexagonal site of Si and the hexagonal site of Si. Its own record has further notes.", "HSE06": 1.77, "DD-r²SCAN": 1.95, "HISS": 2.13, "r²SCAN": 1.46}]}, {"quantity": "the mean of the two charges' relaxation energies, in eV", "methods_and_checks": ["DFT, in supercells of 120 to 224 sites, with the screened hybrid HSE06, r²SCAN with 1/ε∞ of exact exchange (DD-r²SCAN), the middle-range hybrid HISS and plain r²SCAN. Each has its own band edges and its own curves, along the line between the two charges' minima. A small v is a vacancy. These missed their lab check: 20 in HSE06, mostly in GaN, were too large by 0.17 eV on average (53% of their mean), as an offset and not a factor, though changes within a host were good to 28%."], "members": [{"member": "(0/-1)", "note": "It lies on the hexagonal site of Si and the hexagonal site of Si. Its own record has further notes. HSE06's, DD-r²SCAN's, HISS's and r²SCAN's rest on an extended curve. In HSE06, DD-r²SCAN and HISS Be_Si–Ga_Si(-1) changes its electronic state on the way to the conduction band, probably as its remaining hole hops to the carrier's atom.", "HISS": 0.71, "r²SCAN": 0.14}, {"member": "(-1/-2)", "note": "It lies on the hexagonal site of Si and the hexagonal site of Si. Its own record has further notes.", "HSE06": 0.31, "DD-r²SCAN": 0.29, "HISS": 0.41, "r²SCAN": 0.18}, {"member": "(-2/-3)", "note": "It lies on the hexagonal site of Si and the hexagonal site of Si. Its own record has further notes.", "HSE06": 0.53, "DD-r²SCAN": 0.59, "HISS": 0.73, "r²SCAN": 0.42}]}, {"quantity": "the classical barrier to capturing a hole, in eV, where the level is in the gap and the curves give one under 2.5", "methods_and_checks": ["DFT, in supercells of 120 to 224 sites, with the screened hybrid HSE06, r²SCAN with 1/ε∞ of exact exchange (DD-r²SCAN), the middle-range hybrid HISS and plain r²SCAN. Each has its own band edges and its own curves, along the line between the two charges' minima. A small v is a vacancy. These missed their lab check: half of 16 in HSE06 were 0.12 to 2.3 eV where the measured activation energy is under 0.09, so a high one doesn't show that the real capture is slow."], "members": [{"member": "(0/-1)", "note": "It lies on the hexagonal site of Si and the hexagonal site of Si. Its own record has further notes. HSE06's, DD-r²SCAN's, HISS's and r²SCAN's rest on an extended curve.", "HSE06": 0.0, "DD-r²SCAN": 0.0, "HISS": 0.01, "r²SCAN": 0.0}, {"member": "(-1/-2)", "note": "It lies on the hexagonal site of Si and the hexagonal site of Si. Its own record has further notes. HSE06's is 0.3 to 0.6, by where the extension begins. r²SCAN's rests on an extended curve. In HSE06 the range of the hole's barrier includes an extension from a point at which two orbitals seem to mix, which tends to be too high."}, {"member": "(-2/-3)", "note": "It lies on the hexagonal site of Si and the hexagonal site of Si. Its own record has further notes. HSE06's is not found, as the level stops moving."}]}]}